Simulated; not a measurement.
{"formula": "VNICl3", "space_group": "P-1", "property": "Bader charges", "method": {"name": "r²SCAN+U+rVV10 (U = 1 eV on V), with Bader's analysis of the density", "program": "our DFT code", "known_error": "In our tests on over 100 crystals, our DFT code's and VASP's mean charges of an element differed by 0.01 e in the median, and by about 0.3 e at most, in perchlorates, where our DFT code's match a calculation with all the electrons."}, "notes": ["A Bader charge is not an oxidation state: in a salt it's usually smaller, and in an alloy it also counts how the atoms share the space.", "Our own script averages the atoms' charges, and gives any maximum of the density on a bond between two like atoms of a non-metal or metalloid to those atoms.", "The values leave out spin–orbit coupling.", "The remaining notes are on the crystal's structure and ground state.", "In our tests on five chlorides and bromides, the gap in r²SCAN with a U was up to 1.5 eV too narrow."], "values": {"mean_charges_e": {"V": 1.92, "N": -0.92, "I": 0.66, "Cl": -0.56}, "mean_basin_volumes_Å3": {"V": 8.1, "N": 15.5, "I": 41.5, "Cl": 28.3}}, "structure": {"cell": {"a": 5.899, "b": 7.602, "c": 8.253, "alpha": 61.32, "beta": 86.58, "gamma": 73.02}, "sites": [["V", "2i", 0.2421, 0.0322, 0.3502], ["N", "2i", 0.1937, 0.9155, 0.2416], ["I", "2i", 0.2071, 0.6922, 0.1813], ["Cl", "2i", 0.1521, 0.7695, 0.6412], ["Cl", "2i", 0.2829, 0.3297, 0.1091], ["Cl", "2i", 0.3629, 0.1565, 0.5751]], "relaxed_in": "r²SCAN+U+rVV10 (U = 1 eV on V)", "starting_structure": "a measured one from the Crystallography Open Database"}, "ground_state": {"method": "r²SCAN+U+rVV10", "program": "our DFT code", "energy_above_hull_meV_per_atom": 368, "magnetic_order": "none"}, "notes_on_the_results": {"notes": ["The basins leave out 3% of the cell, where the density is under 0.001 electrons per bohr³."]}, "run_times": {"this_property": ["Our DFT code, r²SCAN+U+rVV10 single point with Bader charges (12 atoms, 144 k-points): 47 s on 16 vCPUs (Intel Xeon)."]}}